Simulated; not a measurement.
{"formula": "TiCrIr2B2", "space_group": "P-62m", "property": "Mössbauer parameters", "of": {"nucleus": "193Ir"}, "method": {"name": "r²SCAN", "program": "dft", "known_error": "These runs use the DFT code's usual PAW data, as the ground state did."}, "notes": ["The hyperfine field rests on the calculated magnetic order, leaves out its orbital and dipolar parts, which can be as large, and isn't given as a value. It has hardly been tested at this nucleus, and may be several times off.", "Spin–orbit coupling is left out, which can move the gradients at and beside Ir. In our tests it moved some heavy elements' by next to nothing, and Bi's in Bi₂Se₃ by over half.", "The gradients are those of the magnetic state, whose order, uneven filling of the orbitals or slight distortion can give a site a gradient or an asymmetry that the structure's symmetry forbids.", "A range runs over a site's atoms, which the magnetic state makes differ.", "The remaining notes are on the crystal's structure and ground state.", "r²SCAN puts the magnetic metals Cr, Fe and Co too low in energy beside many of their compounds, so one that has been made can seem unstable, most of all where that element is among its competing phases.", "r²SCAN can give a metal moments that are too large, or that the real one lacks, and can choose the wrong order."], "caution": "The crystal's structure or ground state is in some doubt; see the notes after the results.", "structure": {"cell": {"a": 8.5, "c": 3.246}, "sites": [["Ti", "3f", 0.415, 0, 0], ["Cr", "3f", 0.8244, 0, 0], ["Ir", "6k", 0.1873, 0.7259, 0.5], ["B", "1b", 0, 0, 0.5], ["B", "2c", "1/3", "2/3", 0], ["B", "3g", 0.2035, 0, 0.5]], "relaxed_in": "r²SCAN", "starting_structure": "a calculated one from the Materials Project"}, "values": {"sites": {"Ir": {"isomer_shift_mm_per_s": {"from": 0.58, "to": 0.6}, "quadrupole_splitting_mm_per_s": {"from": 2.32, "to": 2.55}, "Vzz_1e21_V_per_m2": {"from": 13.8, "to": 15.2}, "asymmetry": {"from": 0.63, "to": 0.75}, "Vzz_axis": "along c", "contact_hyperfine_field_T": null}}}, "ground_state": {"method": "r²SCAN", "program": "dft", "energy_above_hull_meV_per_atom": 46, "magnetic_order": "ferrimagnetic", "kind_of_order_is_decided_in_this_method": false}, "notes_on_the_results": {"notes": ["The parameters are for atoms at rest. Velocities are for the γ ray of 73 keV. The splitting has the sign of eQVzz, for the ground level's tabulated quadrupole moment Q of +751 mb (Stone, IAEA, INDC(NDS)-0833, 2021).", "At Ir the calculation gives a contact hyperfine field of −23.0 to +17.8 T, counted as positive along the crystal's net spin moment.", "By Löwdin's projections in the DFT code, Ir's d orbitals hold 7.86 electrons, and dxy + dx²−y² − (dxz + dyz)/2 − dz² is −0.13, with z along the axis of Vzz. These counts move charge from anions to cations, so they compare only between sites with like neighbours, and to about 0.03 electron. A positive imbalance makes Vzz more positive, but uneven p orbitals, which aren't counted, often outweigh it.", "The isomer shift is against Ir metal, from the density at the nucleus by a straight line that is fitted to the measured shifts of 7 sites. So few sites make the known error itself unsure, and five of them are complex ions, which we calculated in salts of our own choice.", "The remaining notes are on the crystal's structure and ground state.", "The magnetic order is undecided, since most of the net moment is that of Cr spins, alone or in chains or layers, on which the other spins' couplings largely cancel, and no order was obtained that differs only in that these alternate.", "A non-collinear magnetic order, of which none was calculated, is likely to be lower.", "In its magnetic order, a distortion strains the crystal by up to 0.2% and shifts atoms by up to 0.03 Å, which is averaged out in the structure that is given."]}, "run_times": {"this_property": ["r²SCAN single point with electric field gradients (18 atoms, 1,008 k-points, spin-polarised): 2.2 min on 16 vCPUs (Intel Xeon).", "r²SCAN single point with electric field gradients on a coarser k-mesh as a check (18 atoms, 432 k-points, spin-polarised): 11 min on 4 vCPUs (Intel Xeon).", "r²SCAN single point (18 atoms, 540 k-points, spin-polarised): 2.0 min on 16 vCPUs (AMD EPYC).", "Together these used 1.8 vCPU-hours."]}}